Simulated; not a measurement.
{"formula": "SrCuScS3", "space_group": "Cmcm", "property": "point defect", "of": {"defect": "interstitial H"}, "method": {"name": "HSE06 supercell at one k-point, with the atoms held where r²SCAN left them after a search in PBEsol, and corrected for its size", "program": "VASP 6.6.1, with our DFT code for the band gap and the permittivities, and pydefect 0.10.1 for the correction", "known_error": "Hydrogen's levels were 0.09 eV from measured ones on average in eight semiconductors."}, "notes": ["Charges from +1 to −1 were calculated, in a supercell of 60 atoms whose images lie 9.7 Å apart. There, at one mean-value k-point, away from Γ, VASP relaxed twelve defect structures with PBEsol, and then, with r²SCAN, the best at each charge that the defect held. A relaxation stops, often at its first step in the second functional, once it is predicted to gain under 4 meV more in the first or 8 meV in the second, and that gain is counted. One that runs out of steps may have up to 50 meV left. The size correction (after Kumagai and Oba) uses a static permittivity of 13 to 21 by axis.", "Only its likeliest places were calculated, so a lower one may have been missed. Only the nearest neighbours are listed, so longer bonds may be left out.", "The remaining notes are on the crystal's structure and ground state.", "r²SCAN puts Cu's and Ag's filled d levels too high, so such a compound's gap is typically 0.6 to 1.1 eV too narrow, and can close."], "values": {"host_band_gap_eV": 1.89, "stable_charges": [1, -1], "transition_levels": [{"charges": "+1/-1", "above_valence_band_eV": 1.52, "below_conduction_band_eV": 0.37}]}, "structure": {"cell": {"a": 3.827, "b": 12.906, "c": 9.744}, "sites": [["Sr", "4c", 0, 0.2522, 0.25], ["Cu", "4c", 0, 0.5292, 0.25], ["Sc", "4a", 0, 0, 0], ["S", "4c", 0, 0.9275, 0.25], ["S", "8f", 0, 0.3679, 0.5587]], "relaxed_in": "r²SCAN", "starting_structure": "a calculated one, made by putting other elements into a structure from the Materials Project or the Crystallography Open Database and relaxing it with the learned potential PET-OMat"}, "ground_state": {"method": "r²SCAN", "program": "our DFT code", "energy_above_hull_meV_per_atom": 0, "magnetic_order": "none"}, "notes_on_the_results": {"notes": ["VASP then ran HSE06 on three of the defect's structures and on the perfect cell, with the atoms held. Those are the states that were stable in r²SCAN or might become so, and the hybrid hasn't tested any other charge. The valence-band top is the perfect cell's highest level, moved by r²SCAN's step from its k-point to the true top, and the gap of 1.9 eV is HSE06's by our DFT code.", "As the Fermi level rises through the gap, the defect's charge goes from +1 to −1. (+1/−1) lies 1.52 eV above the valence-band top and 0.37 eV below the conduction-band bottom. It takes more than one electron at once (negative U), and there the charge 0 lies 0.33 eV higher by a hydrogen-like estimate.", "Counting from the valence-band top, the study from r²SCAN's energies, in the same gap, has (+1/−1) at 1.52 eV.", "At a charge of +1, it has 1 S at 1.35 Å. At a charge of −1, it has 1 Sc at 1.80 Å, 1 Cu at 2.02 Å and 1 Sr at 2.15 Å."]}, "run_times": {"this_property": ["Our DFT code, r²SCAN single point (12 atoms, 48 k-points): 9 s on 4 vCPUs (Intel Xeon).", "Our DFT code, HSE06 single point with band energies (12 atoms, 96 k-points, bands at 1 k-point): 73 s on 16 vCPUs (AMD EPYC).", "Our DFT code, r²SCAN single point with band energies (12 atoms, 96 k-points, bands at 4 k-points): 16 s on 4 vCPUs (Intel Xeon).", "Our DFT code, r²SCAN DFPT Γ-point phonons, permittivity and Born charges with their ground state (12 atoms, 96 k-points, further k-points of its own for the field's response): 53 s on 16 vCPUs (AMD EPYC).", "pydefect, finite-size charge corrections, 14 runs: 2 s each on 4 vCPUs, summing to 28 s.", "Its runs, timed or not, include those on the perfect crystal, and the semilocal search for the defect's structures."]}}